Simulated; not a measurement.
{"material": "amorphous SiO₂/largely crystalline HfO₂ with an oxide layer of 50% Ho and 50% Lu", "family": "dipole layers between amorphous silica and largely crystalline hafnia", "design": {"dopant": "Lu", "codopant": "Ho", "share": 50}, "added_cations_1e14_per_cm2": {"Ho": 3.63, "Lu": 3.63}, "method": "Learned potentials made this structure. NEP89 quenched the two films, and PET-MAD relaxed them, and then, with every mass set to 25 u, melted the middle of the stack at 5000 K, held it at 3200 K for 4.5 ps, cooled it to 1400 K in 9 ps and then to 100 K, and relaxed it. r²SCAN in our DFT code at 500 eV (PAW, Γ point, dipole correction) then relaxed it for up to 12 steps, towards 0.12 eV/Å. Atoms tagged 0 stayed where the potentials put them, and those tagged 2 moved as one body. The undoped stacks' and crystalline oxides' values were calculated beforehand in our DFT code, with the same PAW files. A threshold shift is the vacuum step of a blank, which is the same stack with a layer of HfO₂, less this stack's. The learned potential is poor for open 4f shells, so it melted Y in place of Ho, and only the DFT relaxation tells the two apart. There Ho is trivalent, with its 4f electrons held in the core, so their levels are left out of the gap.", "check_against_measurements": "This method missed its check: for six elements, differences between mean shifts were 0.32 V off, where 0.25 was allowed and predicting no change gives 0.44. That supports a large change's direction, and not its size. The other quantities are unchecked. No measured shift was compared for Ho. No measured shift was compared for Lu.", "limits": "There is no silicon channel, gate metal or fixed charge, and the layer was put at the interface by hand. The potentials have no explicit long-range electrostatics. PET-MAD's energies favour large dipoles more than r²SCAN's do, so it probably exaggerates differences between layers. The slab's free faces can set its gap. The melt's height is fixed by an assumed volume for each oxide, which the added thickness mostly repeats.", "note": "This is one small glass. Its step scatters from glass to glass by 0.6 to 1.2 V, depending on the layer, so only the mean of many is a prediction. A state's shares are as our DFT code divides it among the atoms, and another division would give other shares.", "caution": "Some of these results are doubtful; see the notes after them.", "zero_of_the_shifts": "The blank only adds HfO₂ to HfO₂, which should shift nothing, yet its vacuum step lies 0.26 ± 0.05 V from that of the stack with no layer, for an unknown cause. So the zero of these shifts is unsure by about that much, and those from the blank were mostly more negative than the measured ones. This layer's mean shift is negative from the blank and positive from the stack with no layer, so the calculation doesn't show which way it moves a threshold.", "threshold_shift_of_all_cells_V": {"mean": -0.219, "standard_error": 0.072, "cells": 128, "mean_from_the_stack_with_no_layer": 0.046}, "r2SCAN": {"vacuum_step_hafnia_less_silica_eV": -1.819, "slab_gap_eV": 3.909, "highest_filled_state_shares": {"O": 0.89, "Si": 0.01, "Hf": 0.0, "Ho": 0.03, "Lu": 0.07}, "lowest_empty_state_shares": {"O": 0.4, "Si": 0.0, "Hf": 0.6, "Ho": 0.0, "Lu": 0.0}, "threshold_shift_V": 0.192, "largest_force_left_eV_per_angstrom": 1.007, "dopants": {"Ho": {"effective_coordination_number": 5.16, "oxygen_bond_angstrom": 2.233, "share_of_its_oxygens_on_Si": 0.71, "share_of_its_oxygens_on_Hf": 0.24}, "Lu": {"effective_coordination_number": 5.2, "oxygen_bond_angstrom": 2.215, "share_of_its_oxygens_on_Si": 0.37, "share_of_its_oxygens_on_Hf": 0.53}}, "Si_O_Si_bridges": 41, "oxygens_on_one_Si": 15, "O_O_bonds": 0}, "structure_from_the_learned_potentials": {"cell_angstrom": [10.5, 10.5, 29.0], "elements": "O O O Si O Si Si Si O O O O O O Si O Si Si O O O O O O Si O Si O O Si Si Si O Si O O O Si Si O O O O O O O O Si O O O Si O Si O O O O O O Si O Si O Si O Si O Si O Si O O O O O O O Hf O O O O O O Hf Hf Hf O Hf O Hf O O Hf O O O O O O O O O O Hf O O Hf O O O O Hf O Hf Hf O O O O Hf O Hf O O Hf O O O Hf Hf O O Hf Hf Hf Hf O Hf Hf O O Hf Ho O Lu Lu O O O O O Ho O O Ho O O Lu O O Lu Ho", "tags": "10100011111111100111100011000101010111110011101110101110000000100111000011211211212212221111122212121121122211221111222221211221111121222221222111111111111111111111", "positions_angstrom": [[5.569, 9.188, 12.343], [4.009, 0.845, 5.738], [3.447, 4.248, 12.565], [4.506, 9.771, 5.853], [3.148, 3.468, 6.205], [2.521, 4.906, 6.802], [2.311, 4.148, 11.458], [8.86, 2.99, 9.21], [6.394, 1.101, 11.639], [9.981, 9.62, 12.699], [8.897, 2.261, 12.335], [9.38, 4.566, 16.498], [1.765, 5.544, 10.821], [0.938, 3.533, 12.221], [3.241, 2.142, 16.254], [4.399, 2.02, 8.098], [7.486, 9.611, 6.044], [4.028, 3.76, 8.971], [1.87, 1.596, 15.688], [1.495, 4.876, 15.702], [7.88, 9.645, 11.075], [7.993, 0.663, 5.903], [10.472, 0.589, 6.287], [8.596, 8.468, 5.63], [6.318, 10.036, 11.236], [6.706, 6.213, 10.985], [9.773, 7.464, 6.186], [3.448, 8.718, 5.142], [9.188, 4.302, 8.315], [2.521, 6.171, 15.967], [3.411, 1.947, 6.8], [7.794, 6.03, 12.21], [0.634, 7.739, 5.296], [9.873, 3.518, 11.744], [2.069, 1.305, 7.459], [2.879, 9.218, 14.422], [2.203, 7.696, 12.282], [9.094, 8.793, 11.627], [2.423, 7.038, 10.83], [7.558, 2.955, 10.202], [2.666, 6.396, 6.094], [0.243, 10.16, 8.683], [8.624, 7.429, 12.401], [2.985, 3.337, 10.15], [8.941, 4.861, 11.91], [9.349, 5.873, 6.113], [5.702, 9.868, 9.746], [10.436, 4.659, 15.202], [1.762, 7.886, 9.56], [8.902, 1.745, 8.181], [5.298, 4.665, 9.503], [9.834, 4.478, 6.827], [4.064, 6.783, 10.696], [7.276, 2.43, 11.761], [10.115, 3.03, 10.22], [1.863, 9.152, 6.982], [10.144, 7.732, 7.763], [6.03, 9.548, 5.271], [9.42, 3.087, 6.021], [0.948, 4.583, 6.976], [9.185, 1.55, 6.581], [3.348, 5.159, 8.159], [5.429, 6.274, 9.953], [7.209, 9.273, 7.607], [2.166, 7.961, 5.867], [4.045, 3.486, 15.794], [0.313, 8.513, 9.053], [6.539, 3.321, 12.863], [1.078, 0.036, 7.343], [4.611, 9.432, 7.45], [5.838, 8.989, 8.405], [5.655, 7.423, 8.794], [8.564, 9.866, 18.144], [6.257, 8.014, 15.453], [1.706, 4.362, 23.806], [8.184, 0.855, 15.275], [5.811, 7.902, 20.132], [4.144, 0.853, 23.856], [9.844, 0.912, 18.681], [3.152, 7.685, 19.785], [1.741, 2.616, 21.849], [8.396, 4.297, 19.973], [1.704, 0.862, 23.802], [6.957, 7.857, 23.807], [0.531, 2.628, 18.348], [5.582, 4.357, 22.333], [0.334, 4.359, 22.33], [8.25, 6.106, 23.43], [0.638, 4.363, 20.213], [7.146, 2.64, 19.734], [5.938, 9.568, 18.096], [1.935, 6.033, 19.716], [5.741, 6.128, 18.23], [4.147, 4.355, 23.857], [5.582, 0.855, 22.334], [9.395, 0.858, 23.858], [0.624, 9.718, 18.16], [1.743, 9.607, 21.848], [3.355, 9.491, 18.087], [9.398, 4.357, 23.856], [0.619, 0.794, 20.228], [0.611, 7.929, 20.148], [9.714, 2.61, 22.04], [5.838, 2.535, 18.106], [8.341, 7.923, 19.838], [8.248, 9.605, 23.432], [9.718, 9.61, 22.043], [4.465, 2.605, 22.043], [7.256, 9.662, 19.757], [3.14, 4.425, 19.544], [6.992, 6.108, 21.847], [9.716, 6.108, 22.037], [3.342, 6.048, 17.437], [4.844, 4.323, 17.63], [9.917, 6.012, 14.48], [9.79, 4.396, 18.53], [8.247, 2.607, 23.433], [4.467, 9.604, 22.04], [6.993, 9.602, 21.85], [6.957, 4.359, 23.803], [1.706, 7.856, 23.8], [4.572, 0.779, 18.42], [1.743, 6.104, 21.844], [9.702, 7.824, 18.302], [8.884, 7.978, 16.453], [4.467, 6.105, 22.04], [0.331, 0.861, 22.333], [5.844, 0.83, 20.122], [3.1, 0.869, 19.819], [5.9, 4.327, 20.126], [1.936, 9.542, 19.717], [2.047, 2.701, 19.692], [9.398, 7.856, 23.853], [8.39, 0.926, 20.092], [0.334, 7.856, 22.328], [5.585, 7.855, 22.333], [2.998, 6.104, 23.429], [2.997, 2.607, 23.432], [4.147, 7.854, 23.857], [7.155, 6.052, 19.742], [2.998, 9.604, 23.431], [6.99, 2.606, 21.85], [6.954, 0.856, 23.803], [4.628, 7.836, 18.454], [7.943, 2.911, 15.935], [1.65, 7.525, 16.014], [7.73, 6.364, 15.614], [2.095, 9.916, 16.161], [0.248, 9.875, 15.184], [9.965, 3.176, 14.637], [3.711, 6.193, 14.838], [3.26, 2.53, 17.903], [6.93, 5.87, 13.597], [0.757, 8.092, 13.948], [9.887, 8.266, 10.334], [8.526, 2.517, 18.056], [4.479, 8.109, 13.789], [4.248, 0.837, 16.367], [8.464, 6.08, 18.21], [9.991, 0.943, 14.096], [6.366, 4.542, 16.158], [0.499, 6.114, 18.304], [7.462, 9.544, 16.245], [5.018, 4.457, 13.942]]}, "structure_after_r2SCAN": {"cell_angstrom": [10.5, 10.5, 29.0], "elements": "O O O Si O Si Si Si O O O O O O Si O Si Si O O O O O O Si O Si O O Si Si Si O Si O O O Si Si O O O O O O O O Si O O O Si O Si O O O O O O Si O Si O Si O Si O Si O Si O O O O O O O Hf O O O O O O Hf Hf Hf O Hf O Hf O O Hf O O O O O O O O O O Hf O O Hf O O O O Hf O Hf Hf O O O O Hf O Hf O O Hf O O O Hf Hf O O Hf Hf Hf Hf O Hf Hf O O Hf Ho O Lu Lu O O O O O Ho O O Ho O O Lu O O Lu Ho", "tags": "10100011111111100111100011000101010111110011101110101110000000100111000011211211212212221111122212121121122211221111222221211221111121222221222111111111111111111111", "positions_angstrom": [[5.875, 9.122, 12.338], [4.009, 0.845, 5.738], [3.641, 4.253, 12.261], [4.506, 9.771, 5.853], [3.148, 3.468, 6.205], [2.521, 4.906, 6.802], [2.416, 4.075, 11.261], [8.902, 2.998, 9.234], [6.452, 1.064, 11.616], [9.973, 9.764, 12.443], [8.956, 2.129, 12.201], [9.515, 4.658, 15.84], [1.843, 5.466, 10.612], [1.146, 3.43, 12.05], [3.204, 2.243, 15.698], [4.399, 2.02, 8.098], [7.486, 9.611, 6.044], [4.08, 3.713, 8.877], [1.828, 1.704, 15.076], [1.609, 4.934, 15.261], [7.95, 9.659, 10.695], [7.993, 0.663, 5.903], [10.472, 0.589, 6.287], [8.596, 8.468, 5.63], [6.42, 10.022, 11.143], [6.736, 6.163, 10.947], [9.773, 7.464, 6.186], [3.448, 8.718, 5.142], [9.188, 4.302, 8.315], [2.617, 6.236, 15.479], [3.411, 1.947, 6.8], [7.892, 6.07, 12.128], [0.634, 7.739, 5.296], [9.978, 3.514, 11.885], [2.069, 1.305, 7.459], [2.824, 9.449, 13.783], [2.198, 7.693, 12.0], [9.117, 8.854, 11.421], [2.458, 6.953, 10.597], [7.548, 2.953, 10.178], [2.666, 6.396, 6.094], [0.243, 10.16, 8.683], [8.59, 7.55, 12.252], [3.023, 3.221, 9.99], [8.973, 4.867, 11.829], [9.349, 5.873, 6.113], [5.61, 9.856, 9.749], [10.604, 4.866, 14.611], [1.869, 7.831, 9.34], [8.902, 1.745, 8.181], [5.331, 4.643, 9.427], [9.834, 4.478, 6.827], [4.129, 6.78, 10.694], [7.377, 2.365, 11.706], [10.112, 3.08, 10.279], [1.863, 9.152, 6.982], [10.144, 7.732, 7.763], [6.03, 9.548, 5.271], [9.42, 3.087, 6.021], [0.948, 4.583, 6.976], [9.185, 1.55, 6.581], [3.348, 5.159, 8.159], [5.48, 6.231, 9.902], [7.209, 9.273, 7.607], [2.166, 7.961, 5.867], [3.998, 3.611, 15.366], [0.396, 8.506, 8.979], [6.77, 3.196, 12.97], [1.078, 0.036, 7.343], [4.611, 9.432, 7.45], [5.838, 8.989, 8.405], [5.655, 7.423, 8.794], [8.679, 9.946, 17.502], [5.814, 8.039, 15.775], [1.827, 4.456, 23.175], [8.419, 1.016, 14.915], [5.97, 8.028, 19.439], [4.266, 0.947, 23.225], [9.925, 1.021, 18.012], [3.299, 7.766, 19.056], [1.862, 2.71, 21.219], [8.488, 4.404, 19.378], [1.826, 0.956, 23.172], [7.079, 7.951, 23.176], [0.582, 2.723, 17.68], [5.704, 4.45, 21.702], [0.456, 4.453, 21.7], [8.372, 6.2, 22.8], [0.744, 4.444, 19.565], [7.261, 2.72, 19.097], [6.084, 9.854, 17.535], [2.085, 6.145, 19.035], [5.879, 6.171, 17.634], [4.269, 4.449, 23.226], [5.704, 0.949, 21.703], [9.517, 0.952, 23.228], [0.74, 9.768, 17.613], [1.864, 9.701, 21.218], [3.497, 9.597, 17.485], [9.52, 4.451, 23.226], [0.698, 0.952, 19.579], [0.748, 7.98, 19.545], [9.835, 2.704, 21.41], [5.809, 2.583, 17.636], [8.502, 8.023, 19.187], [8.37, 9.699, 22.801], [9.84, 9.704, 21.412], [4.587, 2.699, 21.412], [7.383, 9.771, 19.154], [3.256, 4.456, 18.923], [7.114, 6.202, 21.217], [9.838, 6.202, 21.406], [3.411, 6.104, 16.934], [4.823, 4.365, 17.332], [10.395, 6.177, 13.796], [9.867, 4.469, 17.902], [8.369, 2.701, 22.803], [4.589, 9.698, 21.41], [7.115, 9.696, 21.219], [7.078, 4.453, 23.173], [1.828, 7.95, 23.169], [4.63, 0.886, 17.885], [1.865, 6.198, 21.214], [9.817, 7.951, 17.628], [8.792, 8.02, 15.839], [4.589, 6.199, 21.41], [0.453, 0.955, 21.702], [5.962, 0.918, 19.572], [3.196, 0.912, 19.303], [5.972, 4.431, 19.473], [2.098, 9.564, 19.109], [2.059, 2.734, 19.088], [9.52, 7.949, 23.222], [8.512, 1.028, 19.446], [0.456, 7.95, 21.698], [5.707, 7.948, 21.703], [3.12, 6.198, 22.798], [3.119, 2.701, 22.801], [4.269, 7.948, 23.226], [7.275, 6.156, 19.148], [3.12, 9.698, 22.8], [7.112, 2.7, 21.22], [7.076, 0.95, 23.173], [4.881, 8.008, 17.62], [8.014, 3.118, 15.08], [1.828, 7.641, 15.509], [7.313, 6.441, 15.636], [2.254, 9.996, 15.646], [0.293, 9.9, 14.93], [10.012, 3.51, 13.789], [3.824, 6.264, 14.366], [3.207, 2.495, 17.36], [7.056, 5.884, 13.524], [0.708, 8.2, 13.587], [10.081, 8.189, 10.32], [8.568, 2.666, 17.433], [4.092, 8.059, 13.024], [4.21, 0.943, 15.774], [8.548, 6.146, 17.594], [10.296, 1.003, 13.796], [6.362, 4.436, 15.768], [0.573, 6.227, 17.677], [7.508, 9.685, 15.69], [5.118, 4.511, 13.69]]}, "notes_on_the_results": {"known_limit": "Where our DFT code holds a lanthanide's 4f shell in the core, it uses pslibrary's PAW files with an added f projector. That projector was set by agreement with VASP, so a repeat in VASP isn't wholly independent. "}, "run_times": ["melt and quench of 2 cells with the learned potential PET-MAD, 64 runs (164 atoms): 3,390 to 8,119 s each on 4 vCPUs (AMD EPYC).", "r²SCAN relaxation in our DFT code, 128 runs (164 atoms): 139 to 1,400 s each on 16 vCPUs (AMD EPYC, Intel Xeon).", "HSE06 single point in our DFT code, 4 runs (164 atoms): 642 to 1,086 s each on 16 vCPUs (AMD EPYC, Intel Xeon)."]}